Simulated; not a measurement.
{"formula": "Mg7Zr2", "space_group": "P-31m", "property": "optical response and colour of a metal", "method": {"name": "r²SCAN", "program": "dft", "known_error": "In our tests on 21 metals, its reflectance near 633 nm missed the measured one by 4 percentage points in the median, but by 19 to 28 in copper, TiN and AuAl₂, and in an earlier test by 38 in VN."}, "notes": ["The spectrum is that of independent particles, without local fields or spin–orbit coupling. The free electrons' damping isn't calculated, but taken as 0.1 eV. The transitions between bands are smeared by 0.1 eV, and their lifetimes, which would smooth peaks and dips, are left out.", "A reflectance is a flat surface's at normal incidence, and the colour is that of its mirror reflection in daylight. They and ε are means over polarisations. The film is free-standing and has that mean ε, and the sunlight is AM1.5G. The sphere is far smaller than the wavelength, and a value for a range is a mean over photon energy.", "These are the figures of the magnetic order that is given, and can change much with that order. The plasma energy and colour can be far off if the moments are false.", "The lowest plasmon is taken as the first energy at which ε₁ rises through zero with an ε₂ under 2, or under 5 if that zero is sharp. The strongest peak of energy loss can lie far higher. Over 8 eV ε₁ often grazes zero, so the plasmon can be many eV wide, and another zero could have counted. Its energy hasn't been tested against measurement.", "The remaining notes are on the crystal's structure and ground state.", "r²SCAN can give a metal moments that are too large, or that the real one lacks, and can choose the wrong order."], "values": {"unscreened_plasma_energy_of_free_electrons_eV": 2.65, "polarisation_of_plasmon_and_onset": "none, as they are those of the mean ε", "lowest_plasmon_eV": 12.36, "interband_onset_eV": null, "reflectance_percent": {"450 nm": 73, "550 nm": 67, "633 nm": 68, "650 nm": 68}, "permittivity_at_633_nm": {"ε1": -13, "ε2": 29}, "interband_ε2": {"0.5 eV": 90, "0.75 eV": 58, "1 eV": 43, "1.25 eV": 43, "1.5 eV": 42, "2 eV": 27, "3 eV": 9.8, "5 eV": 3.1}, "plasmonic_quality_−ε1/ε2_at_633_nm": 0.44, "colour_CIELAB": {"L*": 86, "a*": 1, "b*": -4, "C*": 4}, "sunlight_absorbed_by_an_opaque_piece_percent": 32, "daylight_through_a_10_nm_film_percent": 16, "width_of_hyperbolic_range_eV": 0.0, "absorption_of_a_small_sphere_in_water_um2_per_um3": {"400 to 700 nm": 11, "700 to 1350 nm": 3.5}, "mean_interband_ε2_from_800_to_2500_nm": 52}, "structure": {"cell": {"a": 5.492, "c": 7.841}, "sites": [["Mg", "1a", 0, 0, 0], ["Mg", "6k", 0.3339, 0, 0.3305], ["Zr", "2c", "1/3", "2/3", 0]], "relaxed_in": "r²SCAN", "starting_structure": "a calculated one from the Alexandria database"}, "ground_state": {"method": "r²SCAN", "program": "dft", "energy_above_hull_meV_per_atom": 73, "magnetic_order": "ferromagnetic"}, "notes_on_the_results": {"notes": ["The free electrons' plasma energy is 2.65 eV (2.6 across c and 2.7 along c). The mean ε₁ first rises through zero at 0.28 eV, but with an ε₂ of 133 that is too damped to count as a plasmon. The lowest zero that is sharp, or has little loss, is the plasmon at 12.36 eV.", "The mean ε₂ of the transitions between bands is already over 1 at 0.3 eV, the lowest energy that is looked at, so no onset is given. A clear window, in which it stays under 1 just above the plasmon, is looked for only where the plasmon lies under 5 eV.", "At 633 nm, depending on the polarisation, it reflects 70% across c and 63% along c, a contrast of 7 points.", "The absorption of a small sphere of it in water has no strong, clear peak between 0.5 and 5 eV, but rises to 142 μm² per μm³ by 5 eV. The sphere's plasmon needs ε₁ near −3.5 and a small ε₂.", "From 0.31 eV to 1.42 eV, ε₁ is negative for one polarisation and positive for another. But to count as hyperbolic it has to be larger in size than ε₂ in both, and no such range is 0.05 eV wide. Within that stretch it comes nearest at 1.19 eV, where ε is 9.6 + 47i across c and −7.5 + 37i along c."]}, "run_times": {"this_property": ["r²SCAN single point with independent-particle optics (9 atoms, 648 k-points, 119 bands, k·p interpolation between the k-points, spin-polarised): 31 s on 16 vCPUs (AMD EPYC)."]}}